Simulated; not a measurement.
{"formula": "C28H22Cl2N2", "space_group": "P-1", "property": "band gap", "method": {"name": "HSE06, without phonons or spin–orbit coupling, but for the values that name the coupling", "program": "dft", "known_error": ""}, "notes": ["Coordinates of k are in the reciprocal axes of the conventional cell."], "values": {"band_gap_eV": 1.92, "gap_type": "indirect", "valence_top_at": "zone-boundary point k = (0.5, 0.5, 0.5)", "conduction_bottom_at": "Γ", "least_direct_gap_eV": 2.17, "least_direct_gap_at": "Γ", "band_gap_with_spin_orbit_eV": 1.92}, "structure": {"cell": {"a": 4.879, "b": 8.049, "c": 13.5, "alpha": 88.99, "beta": 89.2, "gamma": 80.73}, "sites": [["C", "2i", 0.0422, 0.363, 0.163], ["C", "2i", 0.0562, 0.8849, 0.9217], ["C", "2i", 0.0453, 0.2457, 0.5801], ["C", "2i", 0.0994, 0.7698, 0.8422], ["C", "2i", 0.1331, 0.6138, 0.3884], ["C", "2i", 0.1379, 0.1433, 0.0009], ["C", "2i", 0.1886, 0.9295, 0.3186], ["C", "2i", 0.191, 0.0284, 0.9219], ["C", "2i", 0.2408, 0.3871, 0.0895], ["C", "2i", 0.2869, 0.2801, 0.0114], ["C", "2i", 0.3407, 0.633, 0.3201], ["C", "2i", 0.3712, 0.7924, 0.282], ["C", "2i", 0.3889, 0.0475, 0.8422], ["C", "2i", 0.4207, 0.1913, 0.7941], ["H", "2i", 0.0092, 0.445, 0.2263], ["H", "2i", 0.1116, 0.4895, 0.4161], ["H", "2i", 0.1553, -0.0137, 0.598], ["H", "2i", 0.1946, 0.0591, 0.2976], ["H", "2i", 0.216, 0.247, 0.5276], ["H", "2i", 0.2403, 0.7892, 0.7818], ["H", "2i", 0.2846, 0.3077, 0.8121], ["H", "2i", 0.3629, 0.4875, 0.0963], ["H", "2i", 0.4495, 0.2944, 0.9585], ["H", "2i", 0.4802, 0.5215, 0.2962], ["H", "2i", 0.4816, 0.0683, 0.1808], ["N", "2i", 0.0093, 0.0941, 0.6158], ["Cl", "2i", 0.4276, 0.7792, 0.6028]], "relaxed_in": "r²SCAN+rVV10", "starting_structure": "a measured one from the Crystallography Open Database"}, "ground_state": {"method": "r²SCAN+rVV10", "program": "dft", "energy_above_hull_meV_per_atom": 204, "band_gap_eV": 1.43, "magnetic_order": "none"}, "notes_on_the_results": {"notes": ["Spin–orbit coupling doesn't change the gap in r²SCAN on this structure, and so is taken not to change HSE06's.", "The remaining notes are on the crystal's structure and ground state.", "Its volume ends 5% smaller than in the measured structure from which it began. The calculation leaves out thermal and zero-point expansion."]}, "run_times": {"this_property": ["HSE06 single point with band energies (54 atoms, 30 k-points, bands at 7 k-points): 33 s on 32 vCPUs (Intel Xeon).", "r²SCAN single point, 2 runs (54 atoms): 6 s (24 k-points) and 19 s (80 k-points) on 16 vCPUs (Intel Xeon).", "r²SCAN single point with band energies, 3 runs (54 atoms, 24 k-points): from 9 s (bands at 15 k-points) to 29 s (bands at 51 k-points) on 16 vCPUs, summing to 58 s.", "r²SCAN+SOC single point with band energies (54 atoms, 24 k-points, with a search for the band edges over many further k-points): 19 s on 16 vCPUs (AMD EPYC).", "Together these used 45 vCPU-minutes.", "Of these, the runs added for a study of the band edges with spin–orbit coupling (methods run: r²SCAN, r²SCAN+SOC) used 27 vCPU-minutes.", "A calculation may also rest on runs that weren't added for it."]}}